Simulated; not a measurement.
{"material": "amorphous Ta₈₉La₁₁ oxide", "nominal_atomic_percent": {"La": 3.24, "O": 70.5, "Ta": 26.25}, "how_its_cells_were_made": "The learned potential PET-MAD-S 1.6 cooled 6 melts of about 102 atoms (starting temperature 4200 to 4500 K) at 93 to 99 K/ps, with its pressure corrected to DFT's, to 45% of their starting temperature, and then to 300 K in a few ps. VASP, in r²SCAN+rVV10 without spin, then relaxed each glass's atoms and volume at 0 K. Springs kept the hot anions from pairing. So fast a quench leaves more disorder than a real glass has, and the composition may really crystallise or unmix.", "cell": "Number 1 of 6. One cell's values scatter about the glass's.", "atoms_in_the_cell": {"La": 3, "O": 72, "Ta": 27}, "structure": {"method": "A learned potential's quench, last relaxed in r²SCAN+rVV10 by our DFT code.", "cubic_cell_side_angstrom": 11.28, "positions_angstrom": {"La": [[9.05, 9.38, 11.07], [1.69, 10.98, 10.16], [8.23, 11.16, 7.36]], "O": [[9.34, 10.35, 2.09], [10.2, 7.57, 9.82], [4.02, 7.01, 6.04], [6.28, 1.17, 8.9], [10.33, 8.23, 3.75], [2.75, 1.33, 8.84], [1.6, 2.41, 5.66], [8.65, 2.5, 8.37], [7.99, 8.54, 8.84], [1.65, 4.26, 9.12], [0.25, 9.3, 11.05], [8.77, 6.16, 8.43], [4.57, 2.3, 5.37], [3.62, 7.17, 3.34], [8.29, 5.33, 0.92], [6.49, 1.3, 3.91], [3.63, 3.71, 7.48], [6.51, 6.52, 7.1], [3.39, 2.06, 2.7], [0.78, 2.02, 1.95], [11.23, 0.99, 3.97], [8.56, 0.25, 10.1], [3.35, 9.2, 10.2], [1.97, 7.36, 0.95], [5.92, 6.59, 2.18], [4.41, 9.41, 4.47], [3.96, 9.44, 7.12], [11.22, 10.24, 5.42], [10.3, 3.29, 4.76], [10.0, 9.76, 7.86], [10.85, 4.24, 7.48], [1.85, 10.97, 6.95], [11.1, 1.27, 9.91], [4.91, 3.34, 9.71], [5.39, 7.93, 8.76], [4.59, 6.52, 11.12], [8.07, 1.98, 5.89], [9.7, 4.03, 10.03], [1.92, 5.32, 6.4], [1.9, 8.34, 5.27], [10.39, 6.98, 1.28], [8.47, 4.68, 6.31], [2.71, 2.84, 11.18], [6.28, 7.46, 4.76], [8.79, 10.79, 4.55], [7.46, 2.48, 10.73], [8.77, 7.52, 6.15], [6.08, 10.09, 10.57], [6.76, 5.03, 9.86], [10.59, 4.51, 2.41], [5.01, 1.46, 0.39], [0.38, 5.43, 11.13], [11.26, 7.07, 7.24], [6.96, 7.41, 10.92], [0.94, 6.23, 3.86], [5.65, 4.03, 1.11], [6.58, 4.48, 4.58], [6.63, 9.61, 6.57], [6.27, 3.33, 7.15], [8.85, 6.04, 3.88], [9.93, 2.75, 0.79], [10.5, 1.36, 6.85], [2.42, 0.08, 4.47], [0.81, 10.26, 2.65], [7.33, 0.27, 1.2], [3.36, 4.75, 4.43], [8.86, 1.74, 2.89], [1.51, 6.93, 9.28], [2.58, 0.03, 1.03], [4.63, 8.58, 1.38], [6.72, 9.66, 2.97], [3.24, 4.8, 1.64]], "Ta": [[4.01, 2.95, 1.21], [3.13, 3.43, 5.74], [0.64, 0.66, 5.86], [6.49, 5.65, 0.62], [9.5, 2.06, 10.2], [7.15, 6.76, 8.97], [10.48, 2.56, 2.92], [0.56, 7.39, 10.81], [5.43, 8.24, 6.75], [9.67, 7.93, 7.83], [7.71, 0.12, 3.09], [7.69, 6.14, 5.37], [6.44, 2.78, 5.26], [2.86, 9.85, 5.66], [4.95, 8.57, 10.64], [10.54, 6.48, 3.08], [1.89, 0.62, 2.59], [10.06, 4.7, 0.44], [3.53, 6.59, 1.47], [6.51, 0.71, 10.87], [6.64, 3.09, 8.97], [5.43, 8.38, 3.22], [10.49, 10.08, 3.62], [0.88, 5.53, 7.93], [9.6, 3.17, 6.52], [3.08, 3.04, 9.25], [2.63, 6.51, 4.9]]}}, "density": {"method": "The volume that VASP's r²SCAN+rVV10 gave after the learned potential's quench.", "known_error": "It was 4% from the measured density (root mean square) in 45 oxide glasses and dense films.", "g_per_cm3": 7.47}, "thermal_conductivity": {"method": "Calculated by the harmonic theory of Allen and Feldman, in r²SCAN+rVV10 without spin, by our plane-wave PAW DFT code. That relaxed the cell's atoms again at its volume, to 0.003 eV/Å, and found its force constants by perturbation theory, at 500 eV and Γ. They were interpolated to 4×4×4 wavevectors, with the long-ranged forces of the Born charges. A mode's diffusivity sums its couplings to the others by the heat flux, and we gave that sum's delta function a Gaussian's standard deviation of 1.1 meV, which is four spacings of the lower half of the modes. The modes have Bose–Einstein statistics, and the structure is frozen at every temperature. Anharmonicity, the long free paths of sound waves, any electrons' heat and a film's interfaces are left out.", "known_error": "It usually reads low, and it failed its check on films. For about 55 bulk oxide glasses at room temperature, it gave a median 0.8 of the measured value, and 0.65 to 1.1 for eight in ten. About a quarter of those were measured as diffusivities, which we multiplied by our own heat capacities. For 19 oxide and nitride films the median was 0.8 too, but that range was 0.5 to 1.6, and it predicted the changes between one laboratory's films no better than assuming none. In–Zn and In–Ga–Zn oxides read 0.45 to 0.75, and no oxide of Hf or Zr could be checked. Other temperatures are nearly unchecked, and the cold values can be much lower still, as Si₃N₄'s was at 100 K.", "cautions": ["Some of these results are doubtful; see the notes after them."], "at_300_k_w_per_m_k": 0.652, "along_x_y_and_z_at_300_k_w_per_m_k": [0.673, 0.668, 0.615], "by_temperature_w_per_m_k": {"100 K": 0.359, "150 K": 0.469, "200 K": 0.549, "250 K": 0.608, "300 K": 0.652, "400 K": 0.711, "500 K": 0.745, "600 K": 0.767}, "notes_on_the_results": {"cautions": ["In this cell, some interpolated modes away from Γ are imaginary, and are left out."]}}, "dielectric_response": {"method": "Perturbation theory in r²SCAN+rVV10 by our DFT code, on a shifted 2×2×2 mesh, with the ions' part from the harmonic modes at Γ. One soft mode can dominate that part in a cell.", "known_error": "These weren't themselves checked against measurements. In 356 oxide cells both constants were a median 2% above those of a method in VASP, whose static constant erred by about 25% against measured oxides. That one was 1.6 to 1.8 times too high for five of nine films with much La or Zr, and only 0.4 to 0.6 of the four highest measured constants, those of Nb₂O₅, SrTa₂O₆, LaLuO₃ and a bismuth borate.", "electronic_dielectric_constant": 4.25, "static_dielectric_constant": 23.5, "mean_born_charges_e": {"La": 4.64, "O": -2.48, "Ta": 6.1}}, "run_times": ["r²SCAN+rVV10 relaxation, perturbation theory with a field and Allen–Feldman sums in our DFT code (102 atoms): 703 s on 16 vCPUs (AMD EPYC)."]}